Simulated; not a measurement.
{"formula": "La2ZnTiO6", "space_group": "P2_1/c", "property": "point defect", "of": {"defect": "La on Zn's site"}, "method": {"name": "DD-RSH-CAM supercell at one k-point, with the atoms held where r²SCAN left them after a search in PBEsol, and corrected for its size", "program": "VASP 6.6.1, with our DFT code for the band gap and the permittivities, and pydefect 0.10.1 for the correction", "known_error": "This sort of defect wasn't checked systematically, but donors' levels deeper than 0.1 eV were 0.4 eV from measured ones on average, and anion vacancies' 0.2 eV."}, "notes": ["Charges from +1 to −1 were calculated, in a supercell of 80 atoms whose images lie 11.1 Å apart. There, at one mean-value k-point, away from Γ, VASP relaxed nine defect structures with PBEsol, and then, with r²SCAN, the best at each charge that the defect held. A relaxation stops, often at its first step in the second functional, once it is predicted to gain under 4 meV more in the first or 8 meV in the second, and that gain is counted. One that runs out of steps may have up to 50 meV left. The size correction (after Kumagai and Oba) uses a static permittivity of 37 to 40 by axis.", "Only the nearest neighbours are listed, so longer bonds may be left out.", "The remaining notes are on the crystal's structure and ground state.", "In a wide-gap oxide of Ti, V, Nb, Ta, Mo or W, the gap in r²SCAN is typically 0 to 15% below the measured edge of absorption, by our tests."], "caution": "Some of these results are doubtful; see the notes after them.", "structure": {"cell": {"a": 5.568, "b": 5.629, "c": 9.651, "beta": 125.17}, "sites": [["La", "4e", 0.2572, 0.0387, 0.7492], ["Zn", "2a", 0, 0, 0], ["Ti", "2d", 0.5, 0, 0.5], ["O", "4e", 0.1773, 0.0205, 0.2588], ["O", "4e", 0.2628, 0.7023, 0.0421], ["O", "4e", 0.3433, 0.2192, 0.0446]], "relaxed_in": "r²SCAN", "starting_structure": "a measured one from the Crystallography Open Database"}, "values": {"host_band_gap_eV": 5.9, "stable_charges": null, "transition_levels": [{"charges": "+1/0", "above_valence_band_eV": null, "below_conduction_band_eV": null}]}, "ground_state": {"method": "r²SCAN", "program": "our DFT code", "energy_above_hull_meV_per_atom": 0, "magnetic_order": "none"}, "notes_on_the_results": {"notes": ["VASP then ran DD-RSH-CAM on two of the defect's structures and on the perfect cell, with the atoms held. Those are the states that were stable in r²SCAN or might become so, with any other spin that lay lowest in PBEsol but that neither of the two could hold, and the hybrid hasn't tested any other charge. The valence-band top is the perfect cell's highest level, moved by r²SCAN's step from its k-point to the true top, and the gap of 5.9 eV is DD-RSH-CAM's by our DFT code. DD-RSH-CAM's share of exact exchange falls from 100% at short range to 20% at long range, which is the inverse of the crystal's electronic permittivity, and is half way between at 0.3 Å. Where a band edge is made of d levels whose shell isn't full, DD-RSH-CAM's gap can be far too wide: by 1 to 3 eV in the monoxides from MnO to NiO (Liu et al., 2020, J. Phys.: Condens. Matter 32, 015502). In our tests it is 0.7 eV too wide in TiO₂, whose shell is empty, and in LiCoO₂, whose cobalt has no moment, it is 6.5 eV where HSE06 gives 4.2.", "The study in r²SCAN has these doubts. An electron traps itself beside it by 0.67 eV, and in the perfect crystal by 0.64 eV, so the defect hardly binds it, and the energy and levels at a charge of 0 aren't counted. The hybrid ran only on its structures, so a level beside a charge of 0 isn't settled here either.", "As the Fermi level rises through the gap, the defect's charge seems to go from +1 to 0. (+1/0) isn't settled, and came out 4.49 eV above the valence-band top and 1.41 eV below the conduction-band bottom. No negative state was found to be stable in the gap (but no starting structure put a second electron into the first one's distortion).", "Counting from the valence-band top, the study from r²SCAN's energies, in HSE06's gap of 4.7 eV, has (+1/0) at 4.02 eV. That puts (+1/0) 0.67 eV below HSE06's conduction-band bottom. That study's energy at a charge of 0 isn't plain r²SCAN's, whose self-interaction tends to spread a carrier. The trapped electron's energy is taken from its orbital, as calculated in the same structure without that carrier. Not all of that study's levels are settled.", "At a charge of +1, it has 6 O at 2.28 to 2.31 Å, where Zn had 6 O at 2.10 Å. At a charge of 0, with one unpaired electron and 94% of the atoms' spin on one Ti, it has 6 O at 2.26 to 2.30 Å, where Zn had 6 O at 2.10 Å.", "At a charge of 0, DD-RSH-CAM leaves a force of 0.8 eV/Å, net of any in the perfect cell, on an atom, so that state might gain up to some tenths of an eV by relaxing. With self-interaction taken out, the study in r²SCAN traps an electron 0.67 eV from the conduction-band bottom, at a charge of 0. Methods can differ by half an eV or more on such a carrier, even on one structure.", "Where La has a partly filled d or f shell, its levels are less sure, since its structures and spins come from semilocal functionals, and a hybrid too can misplace such a shell. At a charge of −1 the extra electrons spread widely from each of the search's usual starting structures that settled in PBEsol, whose conduction band lies too low. A DX centre isn't ruled out."]}, "run_times": {"this_property": ["Our DFT code, r²SCAN DFPT permittivity and Born charges with their ground state (20 atoms, 36 k-points, further k-points of its own for the field's response): 18 s on 16 vCPUs (AMD EPYC).", "Our DFT code, RPA@r²SCAN dielectric matrix at one q-point with its ground state (20 atoms, 2 k-points, 1,031 empty bands, 150 eV screening cutoff): 22 s on 16 vCPUs (AMD EPYC).", "Our DFT code, DD-RSH-CAM single point (20 atoms, 24 k-points): 74 s on 16 vCPUs (AMD EPYC).", "Our DFT code, DD-RSH-CAM's screened stand-in single point with band energies (20 atoms, 24 k-points, bands at 5 k-points): 2.2 min on 16 vCPUs (AMD EPYC).", "Our DFT code, r²SCAN single point (20 atoms, 36 k-points): 17 s on 4 vCPUs (AMD EPYC).", "Our DFT code, HSE06 single point with band energies (20 atoms, 24 k-points, bands at 5 k-points): 2.1 min on 16 vCPUs (AMD EPYC).", "Our DFT code, r²SCAN single point with band energies (20 atoms, 72 k-points, bands at 4 k-points): 25 s on 4 vCPUs (AMD EPYC).", "Our DFT code, r²SCAN DFPT Γ-point phonons, permittivity and Born charges with their ground state (20 atoms, 36 k-points, further k-points of its own for the field's response): 48 s on 16 vCPUs (AMD EPYC).", "pydefect, finite-size charge corrections, 15 runs: 2 to 5 s each on 4 vCPUs, summing to 40 s.", "Its runs, timed or not, include those on the perfect crystal, and the semilocal search for the defect's structures."]}}